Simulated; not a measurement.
{"formula": "NaBe2(BO3)F2", "space_group": "C2", "property": "orbital make-up of the electronic states", "method": {"name": "r²SCAN, with Löwdin's projections of the states", "program": "our DFT code", "known_error": "In our tests on 61 crystals, our DFT code and VASP agreed within 0.05 eV on a centre and 1 point on a share nine times in ten, but another choice of orbitals often changes a share by 10 to 60% of itself, and typically moves a centre by 0.1 eV, or by 0.3 for an early metal's d and 0.7 for a metal's p."}, "notes": ["Our DFT code projects the states on free atoms' orbitals, made orthogonal by Löwdin's method, and our own script averages over energy, so counts and shares are approximate.", "A shell's centre is the mean energy of the middle 80% of its filled states, over all its element's atoms, and its marks are the means around their 10% and 90% points. Its count includes its share of the bonds, so a formally empty shell has one too.", "What a shell has below the lowest energy that is counted, as in the 2s bands of N, O and F, is left out, so its count can be short.", "Energies are from the valence-band top, and states are counted down to −12 eV. A shell may have gaps between its marks, so its centre is a mean and needn't be a level. Weight in a distant band can pull a mark far out, and the centre too.", "The shares of the highest filled and the lowest empty state are means over any states that are degenerate with them. Those within 0.3 eV can differ, since a flatter band nearby can outweigh that state.", "The remaining notes are on the crystal's structure and ground state.", "The gap in r²SCAN is typically 20 to 30% too narrow, by our tests."], "caution": "Some of these results are doubtful; see the notes after them.", "structure": {"cell": {"a": 12.523, "b": 8.674, "c": 7.582, "beta": 113.76}, "sites": [["Na", "2a", 0, 0, 0], ["Na", "2a", 0, 0.3972, 0], ["Na", "2b", 0, 0.263, 0.5], ["Na", "2b", 0, 0.8555, 0.5], ["Be", "4c", 0.1805, 0.4866, 0.7985], ["Be", "4c", 0.188, 0.7652, 0.3004], ["Be", "4c", 0.2163, 0.0172, 0.8048], ["Be", "4c", 0.2237, 0.2348, 0.3047], ["B", "4c", 0.2104, 0.7539, 0.9749], ["B", "4c", 0.2258, 0.4958, 0.4844], ["O", "4c", 0.1993, 0.6751, 0.8118], ["O", "4c", 0.2048, 0.6739, 0.1268], ["O", "4c", 0.2205, 0.4139, 0.6354], ["O", "4c", 0.2244, 0.6529, 0.4859], ["O", "4c", 0.2328, 0.9099, 0.991], ["O", "4c", 0.2381, 0.4198, 0.3351], ["F", "4c", 0.0543, 0.4416, 0.7532], ["F", "4c", 0.0642, 0.8259, 0.247], ["F", "4c", 0.0888, 0.0594, 0.6938], ["F", "4c", 0.0963, 0.196, 0.1872]], "relaxed_in": "r²SCAN", "starting_structure": "a measured one from the Crystallography Open Database"}, "values": {"filled_shells": {"B 2p": {"electrons_per_atom": 1.1, "centre_eV": -4.02, "lower_mark_eV": -5.6, "upper_mark_eV": -1.6}, "O 2p": {"electrons_per_atom": 5.0, "centre_eV": -2.61, "lower_mark_eV": -5.9, "upper_mark_eV": -0.3}, "F 2p": {"electrons_per_atom": 5.7, "centre_eV": -1.94, "lower_mark_eV": -3.4, "upper_mark_eV": -0.8}}, "shares_within_0.3_eV_of_the_valence_band_top_percent": {"O 2p": 82, "F 2p": 15, "the rest": 2}, "shares_within_0.3_eV_of_the_conduction_band_bottom_percent": {"O 2p": 1, "F 2p": 1, "B 2p": 1, "the rest": 98}, "shares_of_the_highest_filled_state_percent": {"O 2p": 91, "F 2p": 8, "the rest": 1}, "shares_of_the_lowest_empty_state_percent": {"the rest": 99}}, "ground_state": {"method": "r²SCAN", "program": "our DFT code", "energy_above_hull_meV_per_atom": 6, "magnetic_order": "none"}, "notes_on_the_results": {"notes": ["The rest of the states lies in shells that aren't named, such as most elements' outer s, or in no orbital, as between the atoms. At the conduction-band bottom it is so large that the named shells are a poor description. Most metals' empty p shells aren't projected on, so their neighbours' counts and shares take in part of that weight."]}, "run_times": {"this_property": ["Our DFT code, r²SCAN single point with density of states (36 atoms, 4×4×4 k-mesh, 8×8×8 k-mesh for the density of states): 89 s on 16 vCPUs (AMD EPYC)."]}}